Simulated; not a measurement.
{"formula": "Rb2Pr2PaSe6", "space_group": "C2/m", "property": "effective masses", "method": {"name": "r²SCAN+rVV10 without spin–orbit coupling or phonons, as the bare bands' conductivity masses, averaged over each edge's carriers at 300 K", "program": "Our DFT code and BoltzTraP2 26.3.1", "known_error": "We have no test on magnets or on bands as narrow as its holes', whose masses depend strongly on the functional, and whose real carriers often hop as small polarons."}, "notes": ["A carrier's mass is the harmonic mean over directions.", "The distance to the next band is the least at one k-point, among the states within 0.1 eV of the edge.", "A density-of-states mass is that of one band with both spins which would hold as many carriers.", "Real 4f levels, which are left out, can lie within the gap, and then take the place of a band edge.", "The moments are held in their order, which a real crystal may have lost at 300 K. Another order, even of nearly the same energy, can halve or double a heavy mass.", "Values are capped at 50 mₑ. A heavier mass is only rough, and the interpolation's noise can make it far too light.", "In reality an actinide's 5f bands are much changed by spin–orbit coupling and by correlation, which are left out, so the figures for any edge that is made of them are only a rough guide.", "Coordinates of k are in the reciprocal axes of the conventional cell.", "The remaining notes are on the crystal's structure and ground state.", "Few compounds of Pa have been made, so a missing competing phase is likelier than usual.", "Pr is calculated as trivalent, with its 4f electrons held in the core, so their moment and levels are left out. Its PAW file is pslibrary's, regenerated with an added f projector that was set by agreement with VASP.", "A partly filled 5f shell has several states in r²SCAN, and a calculation can end in one that is up to 0.1 eV per atom above the lowest, with another gap and another ranking of the magnetic orders.", "r²SCAN puts the filled 5f levels of protactinium too high and the empty ones too low, so the real gap may be much wider than r²SCAN's.", "The ground state's values with spin–orbit coupling are our DFT code's without it, plus the changes that VASP finds in r²SCAN, since our DFT code can't add it with our PAW files that hold 4f electrons in the core.", "r²SCAN+rVV10 can choose the wrong magnetic order, or give one to a crystal that really has none."], "caution": "Some of these results are doubtful; see the notes after them.", "structure": {"cell": {"a": 7.459, "b": 12.849, "c": 8.41, "beta": 107.5}, "sites": [["Rb", "4g", 0, 0.1701, 0], ["Pr", "4h", 0, 0.3338, 0.5], ["Pa", "2c", 0, 0, 0.5], ["Se", "4i", 0.2525, 0, 0.3011], ["Se", "8j", 0.2284, 0.1612, 0.6993]], "relaxed_in": "r²SCAN+rVV10", "starting_structure": "a calculated one from the Alexandria database"}, "values": {"electron_mass_mₑ": 1.6, "electron_masses_by_direction_mₑ": {"at 12° from the normal to the bc plane": 1.3, "along b": 1.5, "at 12° from c": 2.0}, "electron_density_of_states_mass_mₑ": 1.2, "effective_density_of_conduction_states_at_300_K_per_cm3": 3.5e+19, "conduction_bottom_at": "zone-boundary point k = (0, 1, 0)", "distance_to_the_next_conduction_band_of_its_spin_eV": 0.01, "distance_to_the_conduction_bottom_of_the_other_spin_eV": 0.08, "hole_mass_mₑ": "over 50", "hole_masses_by_direction_mₑ": {"along a": 37, "along b": "over 50", "normal to the ab plane": "over 50"}, "hole_density_of_states_mass_mₑ": 11, "effective_density_of_valence_states_at_300_K_per_cm3": 9.6e+20, "valence_top_at": "Γ", "distance_to_the_next_valence_band_of_its_spin_eV": 1.76, "distance_to_the_valence_top_of_the_other_spin_eV": 1.79}, "ground_state": {"method": "r²SCAN+rVV10", "program": "our DFT code", "energy_above_hull_meV_per_atom": 20, "magnetic_order_without_4f_moments": "ferromagnetic", "kind_of_order_is_decided_in_this_method": false}, "notes_on_the_results": {"notes": ["Holes, whose edge lies at Γ: 36.7 mₑ along a, 54 along b and 560 normal to the ab plane, with a harmonic mean of 63. Their density-of-states mass, that of one band with both spins which would hold as many carriers as all their valleys do, is 11.3 mₑ. At the edge's own wavevector, the next band of its spin lies 1.88 eV lower. Among the states within 0.1 eV of the edge, that vertical distance falls to about 1.76 eV. The other spin's edge lies about 1.79 eV lower.", "HSE06 puts the valence top at zone-boundary point k = (0, 1, 0), so the holes' masses may differ from these.", "The gap of these bands, 0.70 eV, is well under HSE06's, 2.03, so their edges may be other states than the real ones, or have other shapes.", "The remaining notes are on the crystal's structure and ground state.", "The ground state's moments on protactinium are the spins alone, without the orbital moments that spin–orbit coupling brings. The real moments on protactinium, and their order, may be quite different, or they may vanish.", "The magnetic order is undecided, since the lowest states are too close to rank with confidence."]}, "run_times": {"this_property": ["Our DFT code, r²SCAN+rVV10 single point with band energies, 5 runs (11 atoms, 100 k-points, spin-polarised): from 24 s (bands at 55 k-points) to 43 s (bands at 320 k-points) on 16 vCPUs, summing to 2.7 min.", "BoltzTraP2, band interpolation and Boltzmann transport (11 atoms, 9 bands, 563 irreducible k-points): 6 s on 4 vCPUs (AMD EPYC).", "Together these used 44 vCPU-minutes."]}}